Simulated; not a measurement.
{"material": "amorphous Hf₄₀Ta₃₅Si₂₅ oxide", "nominal_atomic_percent": {"Hf": 12.6, "O": 68.5, "Si": 7.87, "Ta": 11.02}, "how_its_cells_were_made": "The learned potential PET-MAD-S 1.6 cooled 6 melts of about 100 atoms (starting temperature 4200 to 4500 K) at 93 to 99 K/ps, with its pressure corrected to DFT's, to 45% of their starting temperature, and then to 300 K in a few ps. VASP, in r²SCAN+rVV10 without spin, then relaxed each glass's atoms and volume at 0 K. Springs kept the hot anions from pairing. So fast a quench leaves more disorder than a real glass has, and the composition may really crystallise or unmix.", "cell": "Number 2 of 6. One cell's values scatter about the glass's.", "atoms_in_the_cell": {"Hf": 12, "O": 70, "Si": 8, "Ta": 12}, "structure": {"method": "A learned potential's quench, last relaxed in r²SCAN+rVV10 by our DFT code.", "cubic_cell_side_angstrom": 11.07, "positions_angstrom": {"Hf": [[1.73, 5.44, 9.88], [3.43, 5.06, 4.03], [10.33, 2.38, 7.13], [10.13, 5.76, 6.86], [7.7, 2.21, 10.14], [4.47, 7.45, 9.95], [1.82, 10.99, 5.79], [9.61, 8.07, 4.21], [5.9, 4.75, 10.83], [1.27, 2.34, 3.61], [4.85, 1.15, 4.76], [2.2, 3.73, 6.81]], "O": [[8.9, 5.82, 8.37], [5.25, 5.4, 3.24], [0.23, 0.56, 4.14], [5.19, 8.19, 3.05], [6.22, 1.82, 6.17], [4.43, 0.35, 9.05], [8.88, 6.88, 10.95], [1.22, 6.45, 1.0], [2.08, 0.12, 7.8], [9.09, 10.02, 10.51], [0.15, 8.56, 0.19], [5.36, 7.06, 5.8], [2.43, 7.33, 10.0], [5.94, 10.49, 4.14], [8.67, 0.75, 3.22], [5.36, 9.19, 10.47], [9.33, 9.91, 4.71], [9.52, 6.01, 4.89], [1.62, 3.42, 10.49], [5.2, 10.53, 1.46], [7.3, 1.27, 0.88], [0.46, 7.79, 4.56], [4.65, 3.22, 4.43], [9.85, 8.11, 2.28], [0.34, 4.3, 7.47], [3.44, 2.42, 7.63], [7.43, 9.43, 1.81], [5.38, 5.79, 9.17], [1.28, 2.14, 1.49], [11.03, 1.96, 8.95], [3.7, 1.53, 0.4], [2.77, 6.86, 3.88], [9.58, 2.39, 0.09], [7.95, 4.51, 10.45], [6.06, 6.82, 0.41], [7.57, 7.7, 4.16], [4.21, 7.67, 8.01], [3.53, 4.94, 10.95], [2.7, 9.94, 10.97], [3.87, 7.83, 0.95], [7.77, 4.18, 2.36], [9.34, 1.29, 5.77], [0.5, 7.08, 7.42], [10.97, 9.21, 8.86], [7.07, 0.37, 9.6], [5.97, 1.69, 3.07], [9.95, 5.44, 2.32], [2.84, 5.16, 8.28], [7.38, 3.74, 4.65], [0.39, 9.75, 6.38], [4.02, 0.19, 6.35], [10.68, 5.37, 10.29], [8.8, 10.54, 7.85], [2.82, 1.18, 4.23], [2.66, 3.87, 2.52], [9.23, 3.92, 6.17], [3.59, 5.1, 6.04], [5.09, 3.61, 1.32], [1.0, 2.0, 6.2], [10.4, 3.14, 3.7], [9.41, 8.15, 6.8], [0.32, 0.05, 10.82], [8.31, 2.59, 8.14], [6.2, 4.65, 7.06], [1.76, 8.83, 2.53], [2.66, 9.35, 4.93], [5.95, 3.02, 9.93], [6.96, 9.29, 6.25], [1.8, 3.95, 4.81], [7.51, 8.75, 8.75]], "Si": [[10.67, 9.77, 10.32], [9.07, 5.59, 9.95], [8.03, 10.22, 9.31], [3.52, 0.8, 7.79], [1.94, 8.22, 4.06], [9.69, 0.39, 4.47], [8.15, 9.15, 7.27], [11.01, 8.61, 7.37]], "Ta": [[3.06, 3.25, 0.81], [7.28, 3.24, 6.59], [4.27, 10.89, 10.85], [9.11, 4.41, 3.79], [0.21, 1.94, 10.8], [7.06, 0.24, 2.36], [5.85, 8.51, 1.35], [10.35, 6.78, 1.1], [6.06, 8.51, 4.74], [4.71, 6.01, 7.28], [6.03, 3.72, 3.08], [2.07, 8.25, 0.79]]}}, "density": {"method": "The volume that VASP's r²SCAN+rVV10 gave after the learned potential's quench.", "known_error": "It was 4% from the measured density (root mean square) in 45 oxide glasses and dense films.", "g_per_cm3": 6.92}, "thermal_conductivity": {"method": "Calculated by the harmonic theory of Allen and Feldman, in r²SCAN+rVV10 without spin, by our plane-wave PAW DFT code. That relaxed the cell's atoms again at its volume, to 0.003 eV/Å, and found its force constants by perturbation theory, at 500 eV and Γ. They were interpolated to 4×4×4 wavevectors, with the long-ranged forces of the Born charges. A mode's diffusivity sums its couplings to the others by the heat flux, and we gave that sum's delta function a Gaussian's standard deviation of 1.2 meV, which is four spacings of the lower half of the modes. The modes have Bose–Einstein statistics, and the structure is frozen at every temperature. Anharmonicity, the long free paths of sound waves, any electrons' heat and a film's interfaces are left out.", "known_error": "It usually reads low, and it failed its check on films. For about 55 bulk oxide glasses at room temperature, it gave a median 0.8 of the measured value, and 0.65 to 1.1 for eight in ten. About a quarter of those were measured as diffusivities, which we multiplied by our own heat capacities. For 19 oxide and nitride films the median was 0.8 too, but that range was 0.5 to 1.6, and it predicted the changes between one laboratory's films no better than assuming none. In–Zn and In–Ga–Zn oxides read 0.45 to 0.75, and no oxide of Hf or Zr could be checked. Other temperatures are nearly unchecked, and the cold values can be much lower still, as Si₃N₄'s was at 100 K.", "at_300_k_w_per_m_k": 0.661, "along_x_y_and_z_at_300_k_w_per_m_k": [0.616, 0.617, 0.75], "by_temperature_w_per_m_k": {"100 K": 0.352, "150 K": 0.467, "200 K": 0.551, "250 K": 0.614, "300 K": 0.661, "400 K": 0.724, "500 K": 0.761, "600 K": 0.785}}, "dielectric_response": {"method": "Perturbation theory in r²SCAN+rVV10 by our DFT code, on a shifted 2×2×2 mesh, with the ions' part from the harmonic modes at Γ. One soft mode can dominate that part in a cell.", "known_error": "These weren't themselves checked against measurements. In 356 oxide cells both constants were a median 2% above those of a method in VASP, whose static constant erred by about 25% against measured oxides. That one was 1.6 to 1.8 times too high for five of nine films with much La or Zr, and only 0.4 to 0.6 of the four highest measured constants, those of Nb₂O₅, SrTa₂O₆, LaLuO₃ and a bismuth borate.", "electronic_dielectric_constant": 3.75, "static_dielectric_constant": 13.4, "mean_born_charges_e": {"Hf": 4.94, "O": -2.25, "Si": 3.64, "Ta": 5.75}}, "run_times": ["r²SCAN+rVV10 relaxation, perturbation theory with a field and Allen–Feldman sums in our DFT code (102 atoms): 529 s on 16 vCPUs (AMD EPYC)."]}